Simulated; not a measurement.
{"series": "H₂S through sheets with a six-atom hole (one ring) whose 6 rim atoms each carry one H", "what_changes": "the sheet", "about": "These values are gathered from the members' own records, and the series may have further members that aren't given here. A pair of members is compared in the methods that have both. The methods disagree on it if two put it in opposite orders, each by more than any stated margin, and it's otherwise too close to tell if one is within that margin. Signs are counted likewise. A percentage is null where the mean size is within the margin. Agreement between methods doesn't show that they're right.", "quantities": [{"quantity": "the highest saddle on the lowest way through that was found, over the free gas and the empty sheet (negative where it's no barrier to a molecule that comes from the gas), in eV", "methods_and_checks": ["Plane-wave PAW DFT in VASP 6.6.1, on a neutral, free-standing sheet. r²SCAN+rVV10 (in TaS₂ and NbS₂, rev-vdW-DF2) relaxed the minima and paths, which the learned potential PET-MAD-S 1.6 proposed, and the other functionals are single points at its structures. Energies are static, with no zero-point terms. This kind missed four of its five marks against measurements, in r²SCAN+rVV10, one of them only for want of two rates. The barriers out of bilayer silica's cage for Ar, Kr and Xe are 1% under, 11% over and 22% over those that we infer from release temperatures on Ru (Zhong et al., Adv. Funct. Mater. 29, 1806583), so their rise from Ar to Xe is 57% too steep. Ten wells on graphene are 19% deeper in all than values scaled from graphite's, and neon's twice as deep. Three wells' heights are within 4%. Of twelve measured limits on rates through perfect sheets, ten are met, and for two we have no rate. We found no measured barrier for a known vacancy, boundary or hole, so those are unchecked. The search can miss a lower path or minimum. Eight random cases were searched again, harder and from another seed: seven gave the same within 2 meV, and one a top 16% higher. In cells 1.8 times as large, three cases on graphene and h-BN had tops and wells within 7%. The other functionals are at the main one's lattice constant, so part of their spread is strain. In graphene and h-BN, RPBE gains about 0.8 eV for each Å by which the sheet's bonds lengthen in all, which can be most of a low barrier, and rev-vdW-DF2 a third of that. On the chalcogenides that turns the relaxations' noise into up to 0.01 eV, or all of helium's well. "], "members": [{"member": "graphene", "r²SCAN+rVV10": 2.92, "HSE06+D3(BJ)": 2.95, "rev-vdW-DF2": 2.75, "RPBE+D3(0)": 2.59}, {"member": "monolayer h-BN", "note": "At the top the sheet's bonds are 0.62 Å longer in all than when it is empty. By a fit across our cases, that alone lowers RPBE+D3(0)'s value by about 0.5 eV, as the sheet isn't at its own lattice constant, so the spread here isn't that of the fully relaxed methods.", "r²SCAN+rVV10": 2.06, "HSE06+D3(BJ)": 2.16, "rev-vdW-DF2": 1.9, "RPBE+D3(0)": 1.76}], "agreement": {"margin": 0.05, "all methods": {"on_each_member's_sign": {"agree": 2, "disagree": 0}, "on_each_pair's_order": {"agree": 1, "disagree": 0}}, "HSE06+D3(BJ) against r²SCAN+rVV10": {"on_each_member's_sign": {"agree": 2, "disagree": 0}, "on_each_pair's_order": {"agree": 1, "disagree": 0}, "mean_difference": 0.065, "mean_absolute_difference_as_percent_of_the_mean_size": 2.6, "mean_absolute_difference_in_changes_between_members_as_percent_of_their_mean_size": 8.1}, "rev-vdW-DF2 against r²SCAN+rVV10": {"on_each_member's_sign": {"agree": 2, "disagree": 0}, "on_each_pair's_order": {"agree": 1, "disagree": 0}, "mean_difference": -0.165, "mean_absolute_difference_as_percent_of_the_mean_size": 6.6, "mean_absolute_difference_in_changes_between_members_as_percent_of_their_mean_size": 1.2}, "RPBE+D3(0) against r²SCAN+rVV10": {"on_each_member's_sign": {"agree": 2, "disagree": 0}, "on_each_pair's_order": {"agree": 1, "disagree": 0}, "mean_difference": -0.315, "mean_absolute_difference_as_percent_of_the_mean_size": 12.7, "mean_absolute_difference_in_changes_between_members_as_percent_of_their_mean_size": 3.5}}}, {"quantity": "the lowest unbonded minimum that was found at the opening before any hump of the way through, from above, over the free gas and the empty sheet (negative where it binds), in eV", "methods_and_checks": ["Plane-wave PAW DFT in VASP 6.6.1, on a neutral, free-standing sheet. r²SCAN+rVV10 (in TaS₂ and NbS₂, rev-vdW-DF2) relaxed the minima and paths, which the learned potential PET-MAD-S 1.6 proposed, and the other functionals are single points at its structures. Energies are static, with no zero-point terms. This kind missed four of its five marks against measurements, in r²SCAN+rVV10, one of them only for want of two rates. The barriers out of bilayer silica's cage for Ar, Kr and Xe are 1% under, 11% over and 22% over those that we infer from release temperatures on Ru (Zhong et al., Adv. Funct. Mater. 29, 1806583), so their rise from Ar to Xe is 57% too steep. Ten wells on graphene are 19% deeper in all than values scaled from graphite's, and neon's twice as deep. Three wells' heights are within 4%. Of twelve measured limits on rates through perfect sheets, ten are met, and for two we have no rate. We found no measured barrier for a known vacancy, boundary or hole, so those are unchecked. The search can miss a lower path or minimum. Eight random cases were searched again, harder and from another seed: seven gave the same within 2 meV, and one a top 16% higher. In cells 1.8 times as large, three cases on graphene and h-BN had tops and wells within 7%. The other functionals are at the main one's lattice constant, so part of their spread is strain. In graphene and h-BN, RPBE gains about 0.8 eV for each Å by which the sheet's bonds lengthen in all, which can be most of a low barrier, and rev-vdW-DF2 a third of that. On the chalcogenides that turns the relaxations' noise into up to 0.01 eV, or all of helium's well. "], "members": [{"member": "graphene", "r²SCAN+rVV10": -0.32, "HSE06+D3(BJ)": -0.33, "rev-vdW-DF2": -0.28, "RPBE+D3(0)": -0.31}, {"member": "monolayer h-BN", "r²SCAN+rVV10": -0.219, "HSE06+D3(BJ)": -0.214, "rev-vdW-DF2": -0.2, "RPBE+D3(0)": -0.231}], "agreement": {"margin": 0.02, "all methods": {"on_each_member's_sign": {"agree": 2, "disagree": 0}, "on_each_pair's_order": {"agree": 1, "disagree": 0}}, "HSE06+D3(BJ) against r²SCAN+rVV10": {"on_each_member's_sign": {"agree": 2, "disagree": 0}, "on_each_pair's_order": {"agree": 1, "disagree": 0}, "mean_difference": -0.0025, "mean_absolute_difference_as_percent_of_the_mean_size": 2.8, "mean_absolute_difference_in_changes_between_members_as_percent_of_their_mean_size": 14.9}, "rev-vdW-DF2 against r²SCAN+rVV10": {"on_each_member's_sign": {"agree": 2, "disagree": 0}, "on_each_pair's_order": {"agree": 1, "disagree": 0}, "mean_difference": 0.0295, "mean_absolute_difference_as_percent_of_the_mean_size": 10.9, "mean_absolute_difference_in_changes_between_members_as_percent_of_their_mean_size": 20.8}, "RPBE+D3(0) against r²SCAN+rVV10": {"on_each_member's_sign": {"agree": 2, "disagree": 0}, "on_each_pair's_order": {"agree": 1, "disagree": 0}, "mean_difference": -0.001, "mean_absolute_difference_as_percent_of_the_mean_size": 4.1, "mean_absolute_difference_in_changes_between_members_as_percent_of_their_mean_size": 21.8}}}]}